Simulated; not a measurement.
{"formula": "Li3VO4", "space_group": "Pnma", "property": "electric field gradients and quadrupole couplings", "method": {"name": "r²SCAN", "program": "dft", "known_error": "In our tests on 74 crystals, 83 quadrupole couplings of various elements lay typically 10% from the measured ones, and within 25% four times in five, though small ones can be far off."}, "notes": ["The gradients are for atoms at rest. Vzz is the tensor's principal value of largest size. A coupling is the size of eQVzz/h, for the isotope's tabulated quadrupole moment Q (Stone, IAEA, INDC(NDS)-0833, 2021). A site's number counts its element's sites in the structure's order.", "The remaining notes are on the crystal's structure and ground state.", "In a chromate or an alkali metal's vanadate, the gap in r²SCAN can be too wide, as four were by 15 to 23% in our tests."], "caution": "Some of these results are doubtful; see the notes after them.", "structure": {"cell": {"a": 10.795, "b": 6.294, "c": 5.052}, "sites": [["Li", "4c", 0.079, 0.25, 0.1931], ["Li", "8d", 0.1665, 0.5042, 0.812], ["V", "4c", 0.4141, 0.25, 0.8169], ["O", "4c", 0.0635, 0.25, 0.7942], ["O", "4c", 0.4137, 0.25, 0.157], ["O", "8d", 0.1616, 0.5275, 0.2073]], "relaxed_in": "r²SCAN", "starting_structure": "a calculated one from the Materials Project"}, "values": {"sites": {"Li1": {"Vzz_1e21_V_per_m2": 0.107, "asymmetry": 0.64, "isotope": "7Li", "quadrupole_coupling_size_MHz": 0.104, "highest_NQR_line_MHz": 0.055}, "Li2": {"Vzz_1e21_V_per_m2": 0.06, "asymmetry": 0.81, "isotope": "7Li", "quadrupole_coupling_size_MHz": 0.058, "highest_NQR_line_MHz": 0.032}, "V": {"Vzz_1e21_V_per_m2": 0.51, "asymmetry": 0.8, "Vzz_axis": "towards a neighbouring O", "isotope": "51V", "quadrupole_coupling_size_MHz": 0.637, "highest_NQR_line_MHz": 0.127}, "O1": {"Vzz_1e21_V_per_m2": 1.98, "asymmetry": 0.44, "isotope": "17O", "quadrupole_coupling_size_MHz": 1.23, "highest_NQR_line_MHz": 0.355}, "O2": {"Vzz_1e21_V_per_m2": 2.25, "asymmetry": 0.05, "isotope": "17O", "quadrupole_coupling_size_MHz": 1.39, "highest_NQR_line_MHz": 0.418}, "O3": {"Vzz_1e21_V_per_m2": 2.05, "asymmetry": 0.31, "isotope": "17O", "quadrupole_coupling_size_MHz": 1.27, "highest_NQR_line_MHz": 0.374}}}, "measured": ["Measured on Li3VO4 (Pmn21): quadrupole coupling 1.44 MHz (for V, for ⁵¹V, at room temperature, by nuclear magnetic resonance, on a single crystal)."], "ground_state": {"method": "r²SCAN", "program": "dft", "energy_above_hull_meV_per_atom": 5, "magnetic_order": "none"}, "notes_on_the_results": {"notes": ["By Löwdin's projections, V's d orbitals hold 3.29 electrons, and dxy + dx²−y² − (dxz + dyz)/2 − dz² is 0.00, with z along the axis of Vzz. These counts move charge from anions to cations, so they compare only between sites with like neighbours, and to about 0.03 electron. A positive imbalance makes Vzz more positive, but uneven p orbitals, which aren't counted, often outweigh it.", "Where the asymmetry is near 1, Vzz's sign and axis say little.", "The remaining notes are on the crystal's structure and ground state.", "The crystal lies 5 meV per atom above another structure of this formula, a measured one (COD 1528868) in space group Pmn2_1."]}, "run_times": {"this_property": ["r²SCAN single point with electric field gradients (32 atoms, 120 k-points): 12 s on 16 vCPUs (AMD EPYC).", "r²SCAN single point (32 atoms, 120 k-points): 10 s on 16 vCPUs (AMD EPYC).", "Together these used 5.9 vCPU-minutes."]}}